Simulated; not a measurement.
{"formula": "Nb2CoPt5", "space_group": "Amm2", "property": "electric field gradients and quadrupole couplings", "method": {"name": "r²SCAN", "program": "dft", "known_error": "These runs use the DFT code's usual PAW data, as the ground state did."}, "notes": ["The gradients are for atoms at rest. Vzz is the tensor's principal value of largest size. A coupling is the size of eQVzz/h, for the isotope's tabulated quadrupole moment Q (Stone, IAEA, INDC(NDS)-0833, 2021). A site's number counts its element's sites in the structure's order.", "Spin–orbit coupling is left out, which can move the gradients at and beside Pt. In our tests it moved some heavy elements' by next to nothing, and Bi's in Bi₂Se₃ by over half.", "The gradients are those of the magnetic state, whose order, uneven filling of the orbitals or slight distortion can give a site a gradient or an asymmetry that the structure's symmetry forbids. Where it makes a site's atoms differ, the largest is given. An NQR line leaves out the hyperfine field of that order, which would split it.", "The remaining notes are on the crystal's structure and ground state.", "r²SCAN puts the magnetic metals Cr, Fe and Co too low in energy beside many of their compounds, so one that has been made can seem unstable, most of all where that element is among its competing phases.", "r²SCAN can give a metal moments that are too large, or that the real one lacks, and can choose the wrong order."], "caution": "Some of these results are doubtful; see the notes after them.", "values": {"sites": {"Nb1": {"Vzz_1e21_V_per_m2": -4.87, "asymmetry": 0.71, "isotope": "93Nb", "quadrupole_coupling_size_MHz": 37.7, "highest_NQR_line_MHz": 6.02}, "Nb2": {"Vzz_1e21_V_per_m2": -4.82, "asymmetry": 0.14, "isotope": "93Nb", "quadrupole_coupling_size_MHz": 37.3, "highest_NQR_line_MHz": 6.21}, "Co": {"Vzz_1e21_V_per_m2": -1.86, "asymmetry": 0.08, "isotope": "59Co", "quadrupole_coupling_size_MHz": 18.9, "highest_NQR_line_MHz": 4.04}, "Pt1": {"Vzz_1e21_V_per_m2": 7.5, "asymmetry": 0.59, "Vzz_axis": "along b (towards a neighbouring Nb)"}, "Pt2": {"Vzz_1e21_V_per_m2": 8.85, "asymmetry": 0.22, "Vzz_axis": "at 74° to its shortest bond (to Pt)"}, "Pt3": {"Vzz_1e21_V_per_m2": 1.73, "asymmetry": 0.16, "Vzz_axis": "towards a neighbouring Nb"}}}, "structure": {"cell": {"a": 4.586, "b": 5.526, "c": 9.615}, "sites": [["Nb", "2a", 0, 0, 0], ["Nb", "2b", 0.5, 0, 0.3341], ["Co", "2a", 0, 0, 0.5076], ["Pt", "2b", 0.5, 0, 0.8357], ["Pt", "4d", 0, 0.2437, 0.2542], ["Pt", "4e", 0.5, 0.2438, 0.5791]], "relaxed_in": "r²SCAN", "starting_structure": "a calculated one from the Open Quantum Materials Database"}, "ground_state": {"method": "r²SCAN", "program": "dft", "energy_above_hull_meV_per_atom": 33, "magnetic_order": "antiferromagnetic"}, "notes_on_the_results": {"notes": ["By Löwdin's projections in the DFT code, Pt1's d orbitals hold 8.91 electrons, and dxy + dx²−y² − (dxz + dyz)/2 − dz² is +0.02, with z along the axis of Vzz; Pt2's d orbitals hold 8.92 electrons, and dxy + dx²−y² − (dxz + dyz)/2 − dz² is +0.02, with z along the axis of Vzz; Pt3's d orbitals hold 8.90 electrons, and dxy + dx²−y² − (dxz + dyz)/2 − dz² is +0.01, with z along the axis of Vzz. These counts move charge from anions to cations, so they compare only between sites with like neighbours, and to about 0.03 electron. A positive imbalance makes Vzz more positive, but uneven p orbitals, which aren't counted, often outweigh it.", "The gradient at Pt1, Pt2 and Pt3 is what is left of large parts that cancel.", "At Nb1, Nb2 and Co, a coarser mesh of k-points may change the gradient by up to a quarter, or by 0.04 × 10²¹ V/m² where it is small.", "We haven't compared a gradient at Pt1, Pt2 and Pt3 with measurement, so the known error doesn't cover it."]}, "run_times": {"this_property": ["r²SCAN single point with electric field gradients (16 atoms, 768 k-points, spin-polarised): 4.9 min on 16 vCPUs (Intel Xeon).", "r²SCAN single point with electric field gradients on a coarser k-mesh as a check (16 atoms, 360 k-points, spin-polarised): 2.5 min on 16 vCPUs (Intel Xeon).", "r²SCAN single point (16 atoms, 360 k-points, spin-polarised): 2.6 min on 16 vCPUs (AMD EPYC).", "Together these used 2.7 vCPU-hours."]}}